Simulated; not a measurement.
{"formula": "CuAl2Se4", "space_group": "I-42m", "property": "Bader charges", "method": {"name": "r²SCAN, with Bader's analysis of the density", "program": "our DFT code", "known_error": "In our tests on over 100 crystals, our DFT code's and VASP's mean charges of an element differed by 0.01 e in the median, and by about 0.3 e at most, in perchlorates, where our DFT code's match a calculation with all the electrons."}, "notes": ["A Bader charge is not an oxidation state: in a salt it's usually smaller, and in an alloy it also counts how the atoms share the space.", "Our own script averages the atoms' charges, and gives any maximum of the density on a bond between two like atoms of a non-metal or metalloid to those atoms.", "Electrons between the atoms, as in an electride, count as an atom's unless the density has a maximum there."], "values": {"mean_charges_e": {"Cu": 0.5, "Al": 2.21, "Se": -1.23}, "mean_basin_volumes_Å3": {"Cu": 15.0, "Al": 6.3, "Se": 34.0}}, "structure": {"cell": {"a": 5.301, "c": 11.65}, "sites": [["Cu", "2a", 0, 0, 0], ["Al", "4d", 0, 0.5, 0.25], ["Se", "8i", 0.239, 0.239, 0.3784]], "relaxed_in": "r²SCAN", "starting_structure": "a calculated one from the Alexandria database"}, "ground_state": {"method": "r²SCAN", "program": "our DFT code", "energy_above_hull_meV_per_atom": 40, "magnetic_order": "none"}, "run_times": {"this_property": ["Our DFT code, r²SCAN single point with Bader charges (7 atoms, 600 k-points): 25 s on 4 vCPUs (AMD EPYC)."]}}